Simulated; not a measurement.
{"formula": "SrS3", "space_group": "Aea2", "property": "point defect", "of": {"defect": "N on S's site", "site": ["S", "8b", 0.1394, 0.1673, 0.6405]}, "method": {"name": "r²SCAN+rVV10 supercell at one k-point, searched from several starting structures in PBEsol, corrected for its size, and set against HSE06's band edges", "program": "VASP 6.6.1, with our DFT code for the band edges and the permittivity, and pydefect 0.10.1 for the correction", "known_error": "Twenty-four acceptors' levels were 0.26 eV from measured ones on average, and mostly too deep, and localised holes were up to 0.8 eV too deep; formation energies were 0.5 eV off for Schottky and Frenkel pairs, nearly all in halides, and a like calculation of neutral oxygen vacancies was 0.8 eV off."}, "notes": ["N₂ is taken as no richer than at 1000 K and 1 bar, and all else is at 0 K.", "Only the nearest neighbours are listed, so longer bonds may be left out.", "The remaining notes are on the crystal's structure and ground state.", "A real form can lie above another if it is made at high pressure or temperature. DFT can also misrank two forms, as r²SCAN puts rutile above anatase, and hcp Co above bcc.", "The gap in r²SCAN+rVV10 is typically 20 to 30% too narrow, by our tests."], "caution": "Some of these results are doubtful; see the notes after them.", "values": {"host_band_gap_eV": 2.02, "stable_charges": [0, -1], "further_charges_may_be_stable": true, "transition_levels": [{"charges": "0/-1", "above_valence_band_eV": 1.04, "below_conduction_band_eV": 0.99, "kind": "hole localised at the defect"}], "formation_energy_with_fermi_level_at_valence_band_top_eV": {"0": 2.69, "-1": 3.73}, "formation_energy_with_fermi_level_in_mid_gap_eV": 2.69, "growth_for_these_energies": {"favours_the_defect": "most", "chemical_potentials_from_elements_at_0_K_eV": {"N": -1.03, "S": 0.0}, "in_equilibrium_with": ["the phases into which the crystal would decompose, in its place", "N₂ gas at 1000 K and 1 bar", "elemental S"]}, "unpaired_electrons": {"0": 1, "-1": 0}, "capture_of_a_carrier": {"charge_before": 0, "captures": "electron", "zero_phonon_line_eV": 0.98, "relaxation_energy_eV": 0.44, "mean_phonon_energy_meV": 48, "huang_rhys_factor": 9.3, "classical_barrier_to_nonradiative_capture_eV": 0.17, "emission_peak_if_radiative_eV": 0.54, "emission_width_at_300_K_eV": 0.4}}, "structure": {"cell": {"a": 6.825, "b": 8.121, "c": 7.088}, "sites": [["Sr", "4a", 0, 0, 0], ["S", "4a", 0, 0, 0.4635], ["S", "8b", 0.1394, 0.1673, 0.6405]], "relaxed_in": "r²SCAN+rVV10", "starting_structure": "a calculated one from the Materials Project"}, "ground_state": {"method": "r²SCAN+rVV10", "program": "our DFT code", "energy_above_hull_meV_per_atom": 22, "magnetic_order": "none"}, "notes_on_the_results": {"notes": ["Charges from +1 to −1 were calculated, in a supercell of 48 atoms whose images lie 10.6 Å apart. There, at one mean-value k-point, away from Γ, VASP relaxed ten defect structures with PBEsol, and then, with r²SCAN+rVV10, the best at each charge that the defect held. A relaxation stops, often at its first step in the second functional, once it is predicted to gain under 4 meV more in the first or 8 meV in the second, and that gain is counted. One that runs out of steps may have up to 50 meV left. The size correction (after Kumagai and Oba) uses a static permittivity of 8.0 to 15.8 by axis. Of two sites it is on the one that is lowest at a charge of −1, by 0.27 eV in PBEsol. Its other charges were started only there, and on another site its levels may differ.", "Aligned by the mean electrostatic potential, HSE06's valence-band top lies 0.41 eV below r²SCAN+rVV10's, and its conduction-band bottom 0.34 eV above r²SCAN+rVV10's, whose gap is 1.27 eV with the supercell's settings. Unless it is said below, a deep level stays put while those edges move, so its depth changes by that edge's shift.", "At the level (0/−1) the hole is localised on and around one N (one with 1 S and 3 Sr neighbours). Its energy is taken from the orbital that it empties, in the distorted cell with that orbital filled, since r²SCAN would spread it out, and moves with the valence-band top from r²SCAN to HSE06. It isn't known whether the defect can turn positive, since no starting structure put a second hole into the first one's distortion.", "At a charge of −1, it has 1 S at 1.64 Å, where S had 1 S at 2.08 Å, and lies 0.3 Å off the site. At a charge of 0 the defect has the localised hole. 37% of its orbital is on one N, with 32% on one S nearby. The N's bond to S, of 1.64 Å, shortens by 0.06 Å, and its 3 bonds to Sr, of 2.57 Å, lengthen by between 0.12 and 0.17 Å.", "These energies put the crystal 22 meV per atom above its competing phases of other formulas, which is within the functional's error, so it is taken as level with them, which narrows the chemical potentials' range or fixes them.", "At a charge of 0 the defect can capture an electron from the conduction-band bottom, which frees 0.98 eV. The atoms then move, by 3.7 amu^½ Å in mass-weighted distance, and give 0.44 eV to phonons, so the emission peaks at 0.54 eV. Of that relaxation, 0.16 eV is the correction for the cell's size, mostly for the ions' polarisation beyond it. The motion and its forces are only those within the cell. By the forces that set off that motion, the phonons' mean energy is 48 meV, and so the Huang–Rhys factor is 9.3. That makes the band 0.34 eV wide at half its height in the cold, and 0.40 eV at 300 K. The two states' parabolas cross 0.17 eV up, which is the classical barrier to capture without light. Any error in HSE06's gap passes into these energies. Stiff modes rule the phonons' mean energy, so the Huang–Rhys factor is a lower bound. The electron is taken from its band's edge, though by this method it first traps itself in this crystal, by at least 0.64 eV, which would lower the zero-phonon line by as much. In our tests in GaN, this method's emission peaks were 0.15 to 0.9 eV too low.", "These numbers aren't settled, and are only for information. With the Fermi level at the valence-band top, the formation energy came out at 3.56 eV at a charge of +1.", "The remaining notes are on the crystal's structure and ground state.", "Another structure of this formula, one built by analogy with a form of BaS₃, in space group P-42_1m, lies 10 meV per atom below the crystal."]}, "run_times": {"this_property": ["Our DFT code, r²SCAN single point, 2 runs (8 atoms): 5 s (60 k-points) and 8 s (192 k-points) on 4 vCPUs.", "Our DFT code, r²SCAN single point with band energies (8 atoms, 60 k-points, bands at 79 k-points): 7 s on 16 vCPUs (Intel Xeon).", "Our DFT code, r²SCAN single point with band energies (8 atoms, 60 k-points, bands at 15 k-points): 7 s on 4 vCPUs (AMD EPYC 9R45).", "Our DFT code, HSE06 single point with band energies (8 atoms, 108 k-points, bands at 2 k-points): 58 s on 16 vCPUs (AMD EPYC).", "Our DFT code, r²SCAN single point with band energies (8 atoms, 108 k-points, bands at 4 k-points): 9 s on 4 vCPUs (AMD EPYC).", "Our DFT code, r²SCAN DFPT Γ-point phonons, permittivity and Born charges with their ground state (8 atoms, 128 k-points, further k-points of its own for the field's response): 31 s on 16 vCPUs (AMD EPYC).", "Our DFT code, r²SCAN DFPT Γ-point phonons with their ground state (8 atoms, 500 k-points): 40 s on 16 vCPUs (AMD EPYC).", "pydefect, finite-size charge corrections, 21 runs: 2 to 3 s each on 4 vCPUs, summing to 50 s.", "Its runs, timed or not, include those on the perfect crystal, and any on an element, but not those behind its hull of competing phases."]}}